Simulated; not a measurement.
{"formula": "Ca4GdO(BO3)3", "space_group": "Cm", "property": "the electronic and static permittivities, Born charges and optical vibrations at Γ", "method": {"name": "the dielectric response, starting from the crystal as relaxed in LDA", "program": "our DFT code", "run_in": "LDA", "as_run": ["Our DFT code calculated the response to a field and the vibrations at Γ by perturbation theory in LDA, for the relaxed crystal, in its magnetic order."], "by_quantity": ["birefringence: LDA, of the electrons alone, at long wavelengths; in size", "refractive index: LDA, of the electrons alone, at long wavelengths"], "in_general": "Perturbation theory gives the electronic permittivity and, except in most magnets, the Born charges. Where it can't take the ground state's functional, another stands in. Harmonic vibrations give the ions' part. Against measurements, r²SCAN's electronic permittivity was typically 5% off (HSE06's 2%), at worst 31% high or 66% low, and the top frequency 3%. Across 120 crystals, r²SCAN's static permittivity was typically 4% off below 20, and 21% above. Our DFT code gives the electrons' response and force constants. A repeat uses VASP. Our own scripts take slopes where runs give only forces or Berry phases, impose symmetry and sum rules, find the modes, and apply Gonze and Lee's formulas."}, "notes": ["Our DFT code calculated the response to a field and the vibrations at Γ by perturbation theory in LDA, for the relaxed crystal, in its magnetic order."], "values": {"electronic_permittivity": 3.35, "static_permittivity": 10.9, "refractive_index": 1.831, "birefringence": 0.033, "lowest_optical_vibration_at_Γ_in_cm⁻¹": 30, "highest_vibration_at_Γ_without_the_longitudinal_shift_in_cm⁻¹": 1361, "highest_vibration_at_Γ_with_the_longitudinal_shift_in_cm⁻¹": 1369}, "structure": {"cell": {"a": 7.95, "b": 15.735, "c": 3.488, "beta": 101.18}, "sites": [["Ca", "4b", 0, 0.1126, 0], ["Ca", "4b", 0.1236, 0.3168, 0.3297], ["Gd", "2a", 0.3588, 0, 0.6711], ["B", "2a", 0.7337, 0, 0.3726], ["B", "4b", 0.3108, 0.1941, 0.7572], ["O", "2a", 0.184, 0, 0.091], ["O", "2a", 0.5578, 0, 0.2721], ["O", "4b", 0.1518, 0.1715, 0.5565], ["O", "4b", 0.3207, 0.4244, 0.4225], ["O", "4b", 0.3294, 0.2692, 0.9579], ["O", "4b", 0.4504, 0.1422, 0.7527]], "relaxed_in": "LDA", "starting_structure": "a measured one from the Crystallography Open Database"}, "notes_on_the_results": {"notes": ["Electronic permittivity ε∞, with the ions held: 3.37 along b, and from 3.28 to 3.40 in the plane of a and c, with a mean of 3.35. Well below the gap and above the vibrations, the mean gives a refractive index of 1.831, and the birefringence is 0.033.", "Born charges in e, as means over directions, with their range over an element's sites: Ca +2.41 to +2.48, Gd +3.78, B +1.95 to +2.13, O −2.39 to −1.88.", "Static permittivity, with the ions free and the cell held: 12.4 along b, and from 8.85 to 11.5 in the plane of a and c, with a mean of 10.9. Of the 7.57 that the ions add to the mean, 1.12 comes from the vibration at 131 cm⁻¹ (kinetic energy 54% O and 36% Ca), 0.84 from that at 262 cm⁻¹ (72% O and 16% Ca) and 0.73 from that at 332 cm⁻¹ (55% O and 37% Ca). The lowest vibration that adds 0.1 or more is at 94 cm⁻¹ (47% Gd, 30% O and 19% Ca), and adds 0.42. The polar vibrations' mean frequency, weighted by what each adds and taken over inverse squares, is 182 cm⁻¹. That leaves out those under 94 cm⁻¹, which together add only 0.03.", "Optical vibrations at Γ, without the longitudinal shift, run from 30 to 1361 cm⁻¹, and number 51. The lowest one's kinetic energy is 49% O, 28% Ca and 22% Gd, and the highest one's 70% B and 30% O. With the field that a long polar wave brings, the highest frequency in any direction is 1369 cm⁻¹."]}, "run_times": {"this_calculation": ["Our DFT code, LDA DFPT Γ-point phonons, permittivity and Born charges with their ground state (36 atoms, 24 k-points, spin-polarised): 42 min on 16 vCPUs (AMD EPYC)."]}}